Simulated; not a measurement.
{"formula": "TiVPt14", "space_group": "P4/mmm", "property": "Bader charges", "method": {"name": "r²SCAN, with Bader's analysis of the density", "program": "our DFT code", "known_error": "In our tests on over 100 crystals, our DFT code's and VASP's mean charges of an element differed by 0.01 e in the median, and by about 0.3 e at most, in perchlorates, where our DFT code's match a calculation with all the electrons."}, "notes": ["Sites are numbered by element in the order of the structure's list, and are given only where an element's atoms differ by 0.05 e or more.", "A Bader charge is not an oxidation state: in a salt it's usually smaller, and in an alloy it also counts how the atoms share the space.", "Our own script averages the atoms' charges, and gives any maximum of the density on a bond between two like atoms of a non-metal or metalloid to those atoms.", "The values leave out spin–orbit coupling.", "The remaining notes are on the crystal's structure and ground state.", "r²SCAN can give a metal moments that are too large, or that the real one lacks, and can choose the wrong order."], "caution": "Some of these results are doubtful; see the notes after them.", "structure": {"cell": {"a": 5.521, "c": 7.913}, "sites": [["Ti", "1a", 0, 0, 0], ["V", "1c", 0.5, 0.5, 0], ["Pt", "1b", 0, 0, 0.5], ["Pt", "1d", 0.5, 0.5, 0.5], ["Pt", "2e", 0, 0.5, 0.5], ["Pt", "2f", 0, 0.5, 0], ["Pt", "8r", 0.2508, 0.2508, 0.2403]], "relaxed_in": "r²SCAN", "starting_structure": "a calculated one from the Alexandria database"}, "values": {"mean_charges_e": null}, "ground_state": {"method": "r²SCAN", "program": "our DFT code", "energy_above_hull_meV_per_atom": 28, "magnetic_order": "antiferromagnetic"}, "notes_on_the_results": {"notes": ["A run for this analysis departs from the ground state's: a moment differs by 1.15 μB. So one of the two isn't converged, or they are in different states. For that reason its figures, which follow, don't count as the crystal's values.", "Bader charges, in e, as each element's mean: Ti +1.70, V +1.47 and Pt −0.23.", "Where an element's atoms differ, their charges by site are: Pt1 −0.09, Pt2 −0.09, Pt3 −0.06, Pt4 −0.39 and Pt5 −0.26.", "The atoms' regions have mean volumes, in Å³, of: Ti 8.5, V 8.9 and Pt 16.0."]}, "run_times": {"this_property": ["Our DFT code, r²SCAN single point with Bader charges, 2 runs (32 atoms, 432 k-points, spin-polarised): 3.0 to 7.2 min each on 16 vCPUs."]}}